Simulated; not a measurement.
{"formula": "PdAs2", "space_group": "Pa-3", "property": "Seebeck coefficient against doping and temperature", "of": {"carriers": "holes"}, "method": {"name": "Boltzmann equation at a constant relaxation time, on r²SCAN's bands with spin–orbit coupling", "program": "The DFT code and BoltzTraP2 26.3.1", "known_error": "In our tests on six undoped semimetals at 300 K, it had the wrong sign in four, and missed the measured coefficients by 9 to 177 μV/K. In later tests with the DFT code on ScAs and WSi₂, whose bands overlap by over 1 eV, it had the right signs, and missed their small coefficients by up to 7 μV/K. Our only test on a doped crystal whose bands overlap by over 0.1 eV in r²SCAN was Cu₃SbSe₄, which is really a semiconductor, and there it missed measured coefficients by up to 340 μV/K."}, "notes": ["BoltzTraP2 interpolated the bands from 633 k-points that symmetry leaves distinct, and misses further points near the edges by about 3 meV.", "Each mass is that of one parabolic band with as many holes and the same conductivity or Seebeck coefficient. Those are of the holes alone, and count the undoped crystal's own among them.", "While one sign of carrier conducts, the coefficient depends on how the relaxation time changes with energy, and not on its length. The second set of values has scattering in proportion to the density of states, which in doped crystals missed measurements by more, nearly always falling short, and sometimes had the wrong sign. Among undoped semimetals it had the measured sign in CoSi, NbP, NbAs, TaAs and ScAs, but on r²SCAN's bands not in Fe₂VAl.", "Doping only moves the Fermi level in the static crystal's bands, which is crude at 10²¹ per cm³. Phonon drag and polarons are left out, and whether the crystal can be so doped or so heated isn't calculated."], "caution": "Some of these results are doubtful; see the notes after them.", "structure": {"cell": {"a": 6.028}, "sites": [["Pd", "4a", 0, 0, 0], ["As", "8c", 0.3841, 0.3841, 0.3841]], "relaxed_in": "r²SCAN", "starting_structure": "a measured one from the Crystallography Open Database"}, "values": {"net_doping_per_cm3": [1e+18, 1e+19, 1e+20, 1e+21], "seebeck_coefficient_microvolt_per_K": {"300 K": [12, 12, 15, 30], "600 K": [21, 22, 26, 53], "900 K": [25, 25, 30, 60]}, "seebeck_coefficient_with_scattering_by_density_of_states_microvolt_per_K": {"300 K": [16, 16, 18, -3], "600 K": [14, 14, 15, 7], "900 K": [8, 8, 9, 12]}, "conductivity_over_relaxation_time_1e18_per_ohm_m_s": {"300 K": [78, 78, 79, 110], "600 K": [86, 86, 87, 120], "900 K": [99, 99, 100, 120]}, "undoped_seebeck_coefficient_microvolt_per_K": {"300 K": 12, "600 K": 21, "900 K": 25}, "undoped_seebeck_coefficient_with_scattering_by_density_of_states_microvolt_per_K": {"300 K": 16, "600 K": 14, "900 K": 8}, "undoped_conductivity_over_relaxation_time_1e18_per_ohm_m_s": {"300 K": 78, "600 K": 86, "900 K": 99}, "undoped_carriers_of_each_sign_per_cm3": {"300 K": 3.4e+20, "600 K": 4.2e+20, "900 K": 5.6e+20}, "fermi_level_below_the_valence_band_top_eV": {"300 K": [0.15, 0.15, 0.17, 0.28], "600 K": [0.15, 0.15, 0.16, 0.27], "900 K": [0.15, 0.15, 0.16, 0.25]}, "conductivity_mass_in_electron_masses": {"300 K": [0.22, 0.22, 0.23, 0.29], "600 K": [0.25, 0.25, 0.25, 0.31], "900 K": [0.29, 0.29, 0.3, 0.34]}, "seebeck_mass_in_electron_masses": {"300 K": [1.1, 1.1, 1.1, 1.4], "600 K": [1.2, 1.2, 1.2, 1.5], "900 K": [1.4, 1.4, 1.4, 1.5]}, "highest_power_factor_over_relaxation_time_1e10_W_per_m_K2_s": {"300 K": 10, "600 K": 33, "900 K": 45}, "doping_at_that_power_factor_per_cm3": {"300 K": 1e+21, "600 K": 1e+21, "900 K": 1e+21}, "seebeck_coefficient_at_that_power_factor_microvolt_per_K": {"300 K": 30, "600 K": 53, "900 K": 60}, "overlap_of_these_bands_eV": 0.46}, "ground_state": {"method": "r²SCAN", "program": "dft", "energy_above_hull_meV_per_atom": 0, "magnetic_order": "none"}, "notes_on_the_results": {"notes": ["The undoped crystal's own electrons and holes change the coefficient by 10 μV/K or more up to 10²¹ per cm³ at 300 K, up to 10²¹ at 600 K and up to 10²¹ at 900 K, and the second set's often at heavier doping and lower temperature too. Those values hang on the overlap, and on giving electrons and holes the same relaxation time. r²SCAN can close a real gap. HSE06 gives these bands no gap.", "The bands have an overlap of 0.46 eV, against an overlap of 0.46 eV without spin–orbit coupling. A narrow gap or an overlap can change much with the method, and these results with it.", "Within 0.3 eV of their top, the valence bands have maxima at a point near k = (0.38, 0, 0.37) (12 valleys) and at a point near k = (0.28, 0, 0) (6 valleys, 0.30 eV lower). Here k is in the reciprocal axes of the conventional cell. Valleys with a barrier of under 15 meV between them count as one.", "If the real crystal has a gap, even HSE06 may leave it too narrow or closed, since the structure was relaxed without one, which can move the bonds that set it.", "The undoped values hang on the overlap, and the coefficient above all on the assumption that electrons and holes have the same relaxation time.", "The highest power factor is sought among the dopings of 10¹⁷ to 10²¹ per cm³ that give the coefficient the carriers' own sign, and leave the Fermi level within 0.5 eV of the overlap. At 300, 600 and 900 K it is still rising at one of those limits. At 300, 600 and 900 K its coefficient is under 100 μV/K in size, so the carriers' own conduction of heat would leave a poor thermoelectric."]}, "run_times": {"this_property": ["r²SCAN+SOC single point with band energies, 6 runs (12 atoms, 250 k-points): from 22 s (bands at 22 k-points) to 56 s (bands at 129 k-points) on 16 vCPUs (AMD EPYC), summing to 4.7 min.", "BoltzTraP2, band interpolation and Boltzmann transport (12 atoms, 12 bands, 633 irreducible k-points): 15 s on 4 vCPUs (Intel Xeon).", "BoltzTraP2, band interpolation and search for valleys (12 atoms, 12 bands, 633 irreducible k-points): 12 s on 4 vCPUs (Intel Xeon).", "Together these used 76 vCPU-minutes."]}}